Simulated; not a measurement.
{"formula": "ScHfZnIn", "space_group": "P4mm", "property": "electric field gradients and quadrupole couplings", "method": {"name": "r²SCAN", "program": "dft", "known_error": "In our tests on 74 crystals, none a known magnet or with a U, 83 quadrupole couplings lay typically 10% from the measured ones, but small ones can be far off, and in four salts with nearly degenerate d orbitals Fe's Mössbauer splittings were mostly 1.6 to 3 times too large."}, "notes": ["The gradients are for atoms at rest. Vzz is the tensor's principal value of largest size. A coupling is the size of eQVzz/h, for the isotope's tabulated quadrupole moment Q (Stone, IAEA, INDC(NDS)-0833, 2021).", "Spin–orbit coupling is left out, which can move the gradients at and beside Hf and In. In our tests it moved some heavy elements' by next to nothing, and Bi's in Bi₂Se₃ by over half.", "The gradients are those of the magnetic state, whose order, uneven filling of the orbitals or slight distortion can give a site a gradient or an asymmetry that the structure's symmetry forbids. Where it makes a site's atoms differ, the largest is given. An NQR line leaves out the hyperfine field of that order, which would split it."], "caution": "Some of these results are doubtful; see the notes after them.", "structure": {"cell": {"a": 3.163, "c": 7.942}, "sites": [["Sc", "1a", 0, 0, 0], ["Hf", "1a", 0, 0, 0.4574], ["Zn", "1b", 0.5, 0.5, 0.233], ["In", "1b", 0.5, 0.5, 0.7294]], "relaxed_in": "r²SCAN", "starting_structure": "a calculated one from the Alexandria database"}, "values": {"sites": {"Sc": {"Vzz_1e21_V_per_m2": 0.84, "asymmetry": 0.0, "isotope": "45Sc", "quadrupole_coupling_size_MHz": 4.47, "highest_NQR_line_MHz": 0.958}, "Hf": {"Vzz_1e21_V_per_m2": 16.2, "asymmetry": 0.0, "isotope": "177Hf", "quadrupole_coupling_size_MHz": 1323, "highest_NQR_line_MHz": 284}, "Zn": {"Vzz_1e21_V_per_m2": -1.92, "asymmetry": 0.0, "isotope": "67Zn", "quadrupole_coupling_size_MHz": 5.67, "highest_NQR_line_MHz": 1.7}, "In": {"Vzz_1e21_V_per_m2": -9.58, "asymmetry": 0.0, "Vzz_axis": "along c", "isotope": "115In", "quadrupole_coupling_size_MHz": 179, "highest_NQR_line_MHz": 29.8}}}, "ground_state": {"method": "r²SCAN", "program": "dft", "energy_above_hull_meV_per_atom": 65, "magnetic_order": "ferromagnetic", "kind_of_order_is_decided_in_this_method": false}, "notes_on_the_results": {"notes": ["By Löwdin's projections, In's p orbital along the axis of Vzz holds 1.01 electrons, and the two across it 0.78 each on average. These counts move charge from anions to cations, so they compare only between sites with like neighbours, and to about 0.03 electron. In our tests such counts followed large changes of a gradient, but not always those of about 10%.", "At Sc, Hf and Zn, a coarser mesh of k-points may change the gradient by up to a quarter, or by 0.04 × 10²¹ V/m² where it is small.", "The remaining notes are on the crystal's structure and ground state.", "The magnetic order is undecided, since the lowest states are too close to rank with confidence. DFT often gives a metal weak moments that the real one lacks, so this one's may not be real."]}, "run_times": {"this_property": ["r²SCAN single point with electric field gradients, 2 runs (4 atoms, spin-polarised): 40 s (4,732 k-points) and 2.0 min (12,500 k-points) on 16 vCPUs (AMD EPYC).", "r²SCAN single point (4 atoms, 2,700 k-points, spin-polarised): 1.8 min on 4 vCPUs (AMD EPYC).", "Together these used 51 vCPU-minutes."]}}